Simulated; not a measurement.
{"formula": "ScAl3", "space_group": "Pm-3m", "property": "electric field gradients and quadrupole couplings", "method": {"name": "r²SCAN", "program": "dft", "known_error": "In our tests on 74 crystals, 83 quadrupole couplings of various elements lay typically 10% from the measured ones, and within 25% four times in five, though small ones can be far off."}, "notes": ["The gradients are for atoms at rest. Vzz is the tensor's principal value of largest size. A coupling is the size of eQVzz/h, for the isotope's tabulated quadrupole moment Q (Stone, IAEA, INDC(NDS)-0833, 2021)."], "caution": "The crystal's structure or ground state is in some doubt; see the notes after the results.", "structure": {"cell": {"a": 4.086}, "sites": [["Sc", "1a", 0, 0, 0], ["Al", "3c", 0, 0.5, 0.5]], "relaxed_in": "r²SCAN", "starting_structure": "a calculated one from the Materials Project"}, "values": {"sites": {"Sc": {"Vzz_1e21_V_per_m2": 0.0}, "Al": {"Vzz_1e21_V_per_m2": 1.83, "asymmetry": 0.0, "Vzz_axis": "along ⟨100⟩", "isotope": "27Al", "quadrupole_coupling_size_MHz": 6.5, "highest_NQR_line_MHz": 1.95}}}, "ground_state": {"method": "r²SCAN", "program": "dft", "energy_above_hull_meV_per_atom": 0, "magnetic_order": "none"}, "notes_on_the_results": {"notes": ["By Löwdin's projections, Al's p orbital along the axis of Vzz holds 0.65 electrons, and the two across it 0.80 each on average. These counts move charge from anions to cations, so they compare only between sites with like neighbours, and to about 0.03 electron. So small an imbalance says little about the gradient.", "The remaining notes are on the crystal's structure and ground state.", "Learned potentials relaxed some other structures of this formula and put them higher, and DFT didn't calculate them, so one may still be lower."]}, "run_times": {"this_property": ["r²SCAN single point with electric field gradients, 2 runs (4 atoms): 6 s (5,488 k-points) and 10 s (16,384 k-points) on 4 vCPUs (AMD EPYC).", "r²SCAN single point (4 atoms, 3,456 k-points): 2 s on 4 vCPUs (AMD EPYC).", "Together these used 72 vCPU-seconds."]}}